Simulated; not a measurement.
{"formula": "La6PaO12", "space_group": "R-3", "property": "plasma frequency and Fermi velocity", "method": {"name": "r²SCAN", "program": "The DFT code and BoltzTraP2 26.3.1", "known_error": "In our tests on 28 metals, its plasma frequencies missed the measured ones by 13% in the median and were mostly too high, most of all in the magnets Fe and FeSn, at 1.7 and 2.6 times the measured."}, "notes": ["BoltzTraP2 interpolated the bands from 342 irreducible k-points. The sums over the Fermi surface are at 300 K, without spin–orbit coupling. The plasma frequency is Drude's, unscreened. All electrons are taken to have one mean free path λ, which isn't calculated. Correlations that make electrons heavier are left out.", "In reality an actinide's 5f bands are much changed by spin–orbit coupling and by correlation, which are left out, so these figures are only a rough guide wherever those bands reach the Fermi level.", "These are the figures of the magnetic order that is given, and can change much with that order.", "The remaining notes are on the crystal's structure and ground state.", "Few compounds of Pa have been made, so a missing competing phase is likelier than usual.", "Without a U, r²SCAN can turn an insulating oxide or halide with moments into a metal.", "r²SCAN can give a metal moments that are too large, or that the real one lacks, and can choose the wrong order."], "values": {"plasma_frequency_eV": 0.67, "rms_fermi_velocity_1e5_m_per_s": 0.69, "resistivity_times_mean_free_path_1e-16_ohm_m2": 80.6, "lowest_plasma_frequency_eV": 0.37, "highest_plasma_frequency_eV": 0.78, "resistivity_times_mean_free_path_along_best_axis_1e-16_ohm_m2": 60.6, "resistivity_times_mean_free_path_along_worst_axis_1e-16_ohm_m2": 240, "spin_polarisation_of_current_percent": -100}, "structure": {"cell": {"a": 10.545, "c": 9.957}, "sites": [["La", "18f", 0.0482, 0.2572, 0.6513], ["Pa", "3a", 0, 0, 0], ["O", "18f", 0.0368, 0.2245, 0.4009], ["O", "18f", 0.0398, 0.1984, 0.8938]], "relaxed_in": "r²SCAN", "starting_structure": "a calculated one from the Alexandria database"}, "ground_state": {"method": "r²SCAN", "program": "dft", "energy_above_hull_meV_per_atom": 27, "magnetic_order": "ferromagnetic"}, "notes_on_the_results": {"notes": ["The plasma frequency is 0.78 eV in the ab plane and 0.37 along c, with a root mean square of 0.67.", "The resistivity times λ is 60.6 × 10⁻¹⁶ Ω m² in the ab plane and 240 along c, with a harmonic mean of 80.6.", "The mean plasma frequency is 0.03 eV for the majority spin and 0.67 eV for the minority spin, which add in squares. In these sums the two spins have 0.00 and 0.62 states per eV and atom. With one relaxation time, the current's spin polarisation is 100%, in favour of the minority spin.", "The remaining notes are on the crystal's structure and ground state.", "The ground state's Fermi level lies less than 0.1 eV below a gap of about 3.7 eV, with 1 hole between them for every 19 atoms.", "Spin–orbit coupling takes the ground state's largest spin moment from 0.15 to 0.08 μB."]}, "run_times": {"this_property": ["r²SCAN single point with band energies, 5 runs (19 atoms, 7×7×7 k-mesh, spin-polarised): from 38 s (bands at 46 k-points) to 2.0 min (bands at 320 k-points) on 16 vCPUs (Intel Xeon), summing to 7.3 min.", "BoltzTraP2, band interpolation and Boltzmann transport, 3 runs (19 atoms, 14 bands): from 4 s (46 irreducible k-points) to 5 s (342 irreducible k-points) on 4 vCPUs, summing to 13 s.", "Together these used 2.0 vCPU-hours."]}}